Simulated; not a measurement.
{"series": "added Cl, on Ir(111), with a quarter layer of O in fcc hollows (2×2)", "what_changes": "the coverage", "about": "These values are gathered from the members' own records, and the series may have further members that aren't given here. A pair of members is compared in the methods that have both. The methods disagree on it if two put it in opposite orders, each by more than any stated margin, and it's otherwise too close to tell if one is within that margin. Signs are counted likewise. A percentage is null where the mean size is within the margin. Agreement between methods doesn't show that they're right.", "quantities": [{"quantity": "the mean energy of 1/2 Cl₂(g) → Cl(surface), in eV", "methods_and_checks": ["r²SCAN+rVV10, on the lowest structures that a search on learned potentials and DFT's relaxations found. A mean or a change counts from the starting surface. RPBE and rev-vdW-DF2 are single points on the r²SCAN+rVV10 structures and lattice, and of those only rev-vdW-DF2 has dispersion. The cell keeps the untreated lattice, so a modified layer can be strained. Energies have no zero-point, thermal or spin–orbit terms, and none is a barrier. Against measurements, r²SCAN+rVV10 overbound atoms on metals by a mean 12% of their bonds (28% for halogens), where RPBE erred by 5%, and its shifts of levels were off by 38%. Both missed our marks."], "members": [{"member": "3.9 per nm², or 1/4 for each (1×1) cell of the unreconstructed face", "note": "The added atoms lie on the surface, and break none of its back bonds.", "r²SCAN+rVV10": -1.73, "RPBE": -1.03, "rev-vdW-DF2": -1.51}, {"member": "7.9 per nm², or 1/2 for each (1×1) cell of the unreconstructed face", "note": "The added atoms lie on the surface, and break none of its back bonds.", "r²SCAN+rVV10": -1.41, "RPBE": -0.57, "rev-vdW-DF2": -1.18}, {"member": "11.8 per nm², or 3/4 for each (1×1) cell of the unreconstructed face", "note": "Back bonds broken in the cell: 25. Added atoms that lie beneath a neighbour: 2. The starting surface's adsorbed O counts among its own atoms, so an O's hop to another site also breaks back bonds. Atoms other than H, N, O, S and halogens that lie over 1.2 Å from the starting places that they best match: 2 Ir (up to 4.8 Å; 2 lifted by over 1.5 Å, and at most 3.2). New bonds among the surface's own atoms: 5 Ir–O. Its own record lists a doubt.", "r²SCAN+rVV10": -1.14, "RPBE": -0.51, "rev-vdW-DF2": -0.98}, {"member": "15.7 per nm², or 1 for each (1×1) cell of the unreconstructed face", "note": "Back bonds broken in the cell: 29. Added atoms that lie beneath a neighbour: 2. The starting surface's adsorbed O counts among its own atoms, so an O's hop to another site also breaks back bonds. Atoms other than H, N, O, S and halogens that lie over 1.2 Å from the starting places that they best match: 3 Ir (up to 4.9 Å; 3 lifted by over 1.5 Å, and at most 4.6). New bonds among the surface's own atoms: 4 Ir–O.", "r²SCAN+rVV10": -0.96, "RPBE": -0.35, "rev-vdW-DF2": -0.81}], "agreement": {"margin": 0.03, "all methods": {"on_each_member's_sign": {"agree": 4, "disagree": 0}, "on_each_pair's_order": {"agree": 6, "disagree": 0}}, "RPBE against r²SCAN+rVV10": {"on_each_member's_sign": {"agree": 4, "disagree": 0}, "on_each_pair's_order": {"agree": 6, "disagree": 0}, "mean_difference": 0.695, "mean_absolute_difference_as_percent_of_the_mean_size": 53.1, "mean_absolute_difference_in_changes_between_members_as_percent_of_their_mean_size": 29.5}, "rev-vdW-DF2 against r²SCAN+rVV10": {"on_each_member's_sign": {"agree": 4, "disagree": 0}, "on_each_pair's_order": {"agree": 6, "disagree": 0}, "mean_difference": 0.19, "mean_absolute_difference_as_percent_of_the_mean_size": 14.5, "mean_absolute_difference_in_changes_between_members_as_percent_of_their_mean_size": 11.6}}}, {"quantity": "the change of the work function, in eV", "methods_and_checks": [{"for": ["3.9 per nm², or 1/4 for each (1×1) cell of the unreconstructed face", "7.9 per nm², or 1/2 for each (1×1) cell of the unreconstructed face"], "about": "r²SCAN+rVV10, on the lowest structures that a search on learned potentials and DFT's relaxations found. A mean or a change counts from the starting surface. RPBE and rev-vdW-DF2 are single points on the r²SCAN+rVV10 structures and lattice, and of those only rev-vdW-DF2 has dispersion. The cell keeps the untreated lattice, so a modified layer can be strained. Energies have no zero-point, thermal or spin–orbit terms, and none is a barrier. Against measurements, r²SCAN+rVV10 overbound atoms on metals by a mean 12% of their bonds (28% for halogens), where RPBE erred by 5%, and its shifts of levels were off by 38%. Both missed our marks."}, {"for": ["11.8 per nm², or 3/4 for each (1×1) cell of the unreconstructed face", "15.7 per nm², or 1 for each (1×1) cell of the unreconstructed face"], "about": "r²SCAN+rVV10, on the lowest structures that a search on learned potentials and DFT's relaxations found. A mean or a change counts from the starting surface. RPBE and rev-vdW-DF2 are single points on the r²SCAN+rVV10 structures and lattice, and of those only rev-vdW-DF2 has dispersion. The cell keeps the untreated lattice, so a modified layer can be strained. Energies have no zero-point, thermal or spin–orbit terms, and none is a barrier. Against measurements, r²SCAN+rVV10 overbound atoms on metals by a mean 12% of their bonds (28% for halogens), where RPBE erred by 5%, and its shifts of levels were off by 38%. Both missed our marks. A rebuilt layer's shift of levels depends on the structure that its search ended in, which all the methods share. In 76 such layers a second search moved it by a mean 22% (0.24 eV) in r²SCAN+rVV10, and by up to 2 eV, with a change of sign. It moved 78 plain overlayers' shifts by a mean 4%, and seven of those by 0.05 to 0.5 eV."}], "members": [{"member": "3.9 per nm², or 1/4 for each (1×1) cell of the unreconstructed face", "r²SCAN+rVV10": 0.88, "RPBE": 0.86, "rev-vdW-DF2": 0.74}, {"member": "7.9 per nm², or 1/2 for each (1×1) cell of the unreconstructed face", "r²SCAN+rVV10": 0.35, "RPBE": 0.33, "rev-vdW-DF2": 0.22}, {"member": "11.8 per nm², or 3/4 for each (1×1) cell of the unreconstructed face", "note": "Its own record lists a doubt.", "r²SCAN+rVV10": 1.24, "RPBE": 1.2, "rev-vdW-DF2": 1.02}, {"member": "15.7 per nm², or 1 for each (1×1) cell of the unreconstructed face", "r²SCAN+rVV10": 1.34, "RPBE": 1.35, "rev-vdW-DF2": 1.17}], "agreement": {"margin": 0.03, "all methods": {"on_each_member's_sign": {"agree": 4, "disagree": 0}, "on_each_pair's_order": {"agree": 6, "disagree": 0}}, "RPBE against r²SCAN+rVV10": {"on_each_member's_sign": {"agree": 4, "disagree": 0}, "on_each_pair's_order": {"agree": 6, "disagree": 0}, "mean_difference": -0.0175, "mean_absolute_difference_as_percent_of_the_mean_size": 2.4, "mean_absolute_difference_in_changes_between_members_as_percent_of_their_mean_size": 4.5}, "rev-vdW-DF2 against r²SCAN+rVV10": {"on_each_member's_sign": {"agree": 4, "disagree": 0}, "on_each_pair's_order": {"agree": 6, "disagree": 0}, "mean_difference": -0.165, "mean_absolute_difference_as_percent_of_the_mean_size": 17.3, "mean_absolute_difference_in_changes_between_members_as_percent_of_their_mean_size": 9.0}}}, {"quantity": "the energy to take off IrCl(g), in eV", "methods_and_checks": ["r²SCAN+rVV10. Each value is one local removal from the lowest structure that a search found, with ligands from within 5 Å. What stays behind was only relaxed, so a value is an upper bound, and can jump by several eV between members with the atom that was within reach and how well its hole heals. All the methods share those structures, so their agreement doesn't make such a jump a trend in etching. None has been checked against a measurement. RPBE and rev-vdW-DF2 are single points on the r²SCAN+rVV10 structures and lattice, and of those only rev-vdW-DF2 has dispersion. The cell keeps the untreated lattice, so a modified layer can be strained. Energies have no zero-point, thermal or spin–orbit terms, and none is a barrier."], "members": [{"member": "3.9 per nm², or 1/4 for each (1×1) cell of the unreconstructed face", "note": "Bonds cut: 9 Ir–Ir. It had 1 of its 1 ligand already.", "r²SCAN+rVV10": 7.87, "RPBE": 5.96, "rev-vdW-DF2": 7.66}, {"member": "7.9 per nm², or 1/2 for each (1×1) cell of the unreconstructed face", "note": "Bonds cut: 9 Ir–Ir. It had 1 of its 1 ligand already. Its own record lists a doubt.", "r²SCAN+rVV10": 5.84, "RPBE": 3.72, "rev-vdW-DF2": 5.85}], "agreement": {"margin": 0.03, "all methods": {"on_each_member's_sign": {"agree": 2, "disagree": 0}, "on_each_pair's_order": {"agree": 1, "disagree": 0}}, "RPBE against r²SCAN+rVV10": {"on_each_member's_sign": {"agree": 2, "disagree": 0}, "on_each_pair's_order": {"agree": 1, "disagree": 0}, "mean_difference": -2.01, "mean_absolute_difference_as_percent_of_the_mean_size": 29.4, "mean_absolute_difference_in_changes_between_members_as_percent_of_their_mean_size": 10.3}, "rev-vdW-DF2 against r²SCAN+rVV10": {"on_each_member's_sign": {"agree": 2, "disagree": 0}, "on_each_pair's_order": {"agree": 1, "disagree": 0}, "mean_difference": -0.1, "mean_absolute_difference_as_percent_of_the_mean_size": 1.6, "mean_absolute_difference_in_changes_between_members_as_percent_of_their_mean_size": 10.8}}}, {"quantity": "the energy to take off IrCl₃(g), in eV", "methods_and_checks": ["r²SCAN+rVV10. Each value is one local removal from the lowest structure that a search found, with ligands from within 5 Å. What stays behind was only relaxed, so a value is an upper bound, and can jump by several eV between members with the atom that was within reach and how well its hole heals. All the methods share those structures, so their agreement doesn't make such a jump a trend in etching. None has been checked against a measurement. RPBE and rev-vdW-DF2 are single points on the r²SCAN+rVV10 structures and lattice, and of those only rev-vdW-DF2 has dispersion. The cell keeps the untreated lattice, so a modified layer can be strained. Energies have no zero-point, thermal or spin–orbit terms, and none is a barrier."], "members": [{"member": "7.9 per nm², or 1/2 for each (1×1) cell of the unreconstructed face", "note": "Bonds cut: 9 Ir–Ir, 1 Ir–O and 8 Ir–Cl. It had 1 of its 3 ligands, and took 2 from other atoms.", "r²SCAN+rVV10": 4.13, "RPBE": 0.69, "rev-vdW-DF2": 3.67}, {"member": "11.8 per nm², or 3/4 for each (1×1) cell of the unreconstructed face", "note": "Bonds cut: 1 Ir–O and 3 Ir–Cl. It had 3 of its 3 ligands already. Its own record lists a doubt.", "r²SCAN+rVV10": 3.97, "RPBE": 1.72, "rev-vdW-DF2": 3.73}, {"member": "15.7 per nm², or 1 for each (1×1) cell of the unreconstructed face", "note": "Bonds cut: 3 Ir–Cl. It had 3 of its 3 ligands already. Its own record lists a doubt.", "r²SCAN+rVV10": 2.83, "RPBE": 1.32, "rev-vdW-DF2": 2.67}], "agreement": {"margin": 0.03, "all methods": {"on_each_member's_sign": {"agree": 3, "disagree": 0}, "on_each_pair's_order": {"agree": 1, "disagree": 2}}, "RPBE against r²SCAN+rVV10": {"on_each_member's_sign": {"agree": 3, "disagree": 0}, "on_each_pair's_order": {"agree": 1, "disagree": 2}, "mean_difference": -2.4, "mean_absolute_difference_as_percent_of_the_mean_size": 65.9, "mean_absolute_difference_in_changes_between_members_as_percent_of_their_mean_size": 148.5}, "rev-vdW-DF2 against r²SCAN+rVV10": {"on_each_member's_sign": {"agree": 3, "disagree": 0}, "on_each_pair's_order": {"agree": 2, "disagree": 1}, "mean_difference": -0.287, "mean_absolute_difference_as_percent_of_the_mean_size": 7.9, "mean_absolute_difference_in_changes_between_members_as_percent_of_their_mean_size": 23.1}}}]}